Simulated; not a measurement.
{"formula": "K2Na2NpO4", "space_group": "C2/m", "property": "Mössbauer parameters", "of": {"nucleus": "237Np"}, "method": {"name": "r²SCAN", "program": "dft", "known_error": "In our tests its isomer shifts missed 6 measured ones by 6 mm/s on average, of a range of 92."}, "notes": ["The parameters are for atoms at rest. They are calculated with harder PAW data than usual. Velocities are for the γ ray of 59.54 keV. They are calculated without the U, on the structure and in the magnetic order that r²SCAN+U gave. The coupling is eQVzz, for the ground level's tabulated quadrupole moment Q of +3886 mb (Stone, IAEA, INDC(NDS)-0833, 2021).", "The isomer shift is against NpAl₂, from the density at the nucleus by a straight line that is fitted to the measured shifts of 6 sites. So few sites, of which only one is in a metal, make the known error itself unsure. The one of Np(VI) was missed by 16 mm/s when it was left out of the fit. We haven't compared this nucleus's calculated couplings with measured ones.", "Spin–orbit coupling is left out, which can move the gradients at and beside Np. In our tests it moved some heavy elements' by next to nothing, and Bi's in Bi₂Se₃ by over half.", "The gradients are those of the magnetic state, whose order, uneven filling of the orbitals or slight distortion can give a site a gradient or an asymmetry that the structure's symmetry forbids.", "The remaining notes are on the crystal's structure and ground state.", "The ground state's moments on neptunium are the spins alone, without the orbital moments that spin–orbit coupling brings. The real moments on neptunium, and their order, may be quite different, or they may vanish.", "With spin–orbit coupling a gap in r²SCAN+U is usually too narrow, so it needn't be nearer the real one than the gap without.", "r²SCAN+U can choose the wrong magnetic order, or give one to a crystal that really has none."], "caution": "The crystal's structure or ground state is in some doubt; see the notes after the results.", "values": {"sites": {"Np": {"isomer_shift_mm_per_s": -6, "quadrupole_coupling_mm_per_s": null}}}, "structure": {"cell": {"a": 12.568, "b": 3.631, "c": 8.772, "beta": 127.15}, "sites": [["K", "4i", 0.1818, 0, 0.7925], ["Na", "4i", 0.3536, 0, 0.6132], ["Np", "2a", 0, 0, 0], ["O", "4i", 0.1974, 0, 0.2828], ["O", "4i", 0.4375, 0, 0.1]], "relaxed_in": "r²SCAN+U (U = 1 eV on Np)", "starting_structure": "a calculated one from the Alexandria database"}, "ground_state": {"method": "r²SCAN+U", "program": "dft", "energy_above_hull_meV_per_atom": 23, "magnetic_order": "ferromagnetic", "kind_of_order_is_decided_in_this_method": false}, "notes_on_the_results": {"notes": ["At Np the calculation gives a quadrupole coupling eQVzz of +73.31 mm/s, from Vzz = +37.5 at 86° to its shortest bond (to O) and η = 0.23, with Vzz in 10²¹ V/m².", "No quadrupole coupling is given as a value, since the f shell may be partly filled, and this calculation can't be relied on for which of its orbitals are filled.", "No hyperfine field is given, since at Np it usually comes mostly from the 5f electrons' orbital moment, which needs spin–orbit coupling.", "The remaining notes are on the crystal's structure and ground state.", "The magnetic order is undecided, since the lowest states are too close to rank with confidence.", "The electrons with a U may settle in several states, and this is the lowest that a search found in this cell."]}, "run_times": {"this_property": ["r²SCAN single point (9 atoms, 60 k-points, spin-polarised): 21 s on 4 vCPUs (Intel Xeon).", "r²SCAN single point (9 atoms, 240 k-points, spin-polarised): 32 s on 16 vCPUs (Intel Xeon).", "r²SCAN single point with electric field gradients (9 atoms, 240 k-points, spin-polarised, 800 eV cutoff): 44 s on 16 vCPUs (Intel Xeon).", "Together these used 22 vCPU-minutes."]}}